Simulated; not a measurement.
{"formula": "Li2TlBi3S6", "space_group": "C2/m", "property": "refractive index and optical absorption", "method": {"name": "r²SCAN with spin–orbit coupling, by independent particles, with the shift that would give HSE06's gap without the coupling, and without excitons, local fields or phonons", "program": "dft", "known_error": "In our tests it missed 15 measured gaps of compounds of Tl, Pb or Bi by 0.4 eV on average, mostly too low, and eight refractive indices were 4% too high."}, "notes": ["Each transition is smeared by 0.1 eV, which limits how well an onset is placed.", "The remaining notes are on the crystal's structure and ground state.", "The ground state's two gaps alone don't show whether spin–orbit coupling has inverted the bands.", "Without spin–orbit coupling, the gap in r²SCAN of a compound of Pb, Bi or Po can be far wider than the real one, as it is in PbTe and Bi₂Te₃.", "With spin–orbit coupling a gap in r²SCAN is usually too narrow, unless the bands are inverted, so it needn't be nearer the real one than the gap without."], "caution": "Some of these results are doubtful; see the notes after them.", "structure": {"cell": {"a": 17.304, "b": 4.049, "c": 8.504, "beta": 101.72}, "sites": [["Li", "4i", 0.3347, 0, 0.7143], ["Tl", "2a", 0, 0, 0], ["Bi", "2c", 0, 0, 0.5], ["Bi", "4i", 0.3339, 0, 0.1682], ["S", "4i", 0.169, 0, 0.6175], ["S", "4i", 0.1792, 0, 0.104], ["S", "4i", 0.482, 0, 0.7175]], "relaxed_in": "r²SCAN", "starting_structure": "a calculated one from the Alexandria database"}, "values": {"refractive_index_at_long_wavelengths": 3.56, "electronic_permittivity": 12.7, "refractive_index_at_589_nm": 3.96, "refractive_index_at_589_nm_by_polarisation": {"at 38° from a": 3.59, "at 50° from c": 4.12, "along b": 4.15}, "birefringence_at_long_wavelengths": 0.409, "birefringence_at_589_nm": 0.561, "abbe_number": null, "onset_of_direct_absorption_at_1_per_μm_eV": 0.63, "onset_above_band_gap_eV": 0.24, "onset_of_direct_absorption_at_10_per_μm_eV": 1.83, "direct_absorption_at_589_nm_per_μm": 23, "efficiency_of_an_ideal_solar_cell_0.5_μm_thick_by_direct_absorption_percent": 8.0}, "ground_state": {"method": "r²SCAN", "program": "dft", "energy_above_hull_meV_per_atom": 25, "magnetic_order": "none"}, "notes_on_the_results": {"notes": ["Every transition is moved up by 0.20 eV, which without the coupling would make the least direct gap 0.85 eV, as in HSE06. The coupling narrows r²SCAN's least direct gap by 0.46 eV, to 0.19 eV, which the shift makes 0.39 eV. It narrows r²SCAN's band gap by 0.45 eV, and the same change turns the 0.85 eV in HSE06 into 0.39 eV.", "The polarisations' onsets lie close together: their spread, from where one reaches 1 per μm to where all do, is 0.05 eV.", "Up to 7 eV, the mean ε₂, smoothed by 0.1 eV, has a peak of 14 at 3.4 eV.", "Light of 589 nm lies above the direct gap, so the index there is the real part of a complex one, which we haven't tested and which can change fast with the wavelength. The mean index doesn't rise from 656 nm to 486, where it is 4.14 and 3.77, so it has no Abbe number.", "Sunlight (AM1.5G) offers 67.0 mA/cm² above the band gap of 0.39 eV, of which a film 500 nm thick on a mirror, with no reflection at its front, absorbs 59.2. With only the radiative loss of a perfect absorber with that gap, a film's efficiency would be 8.0%. That is as uncertain as the absorption near the edge.", "Without the coupling, by the same functional and shift, absorption would reach 1 per μm at 1.52 eV, which is 0.67 eV above its band gap of 0.85 eV; the spread between polarisations would be 0.16 eV; at 589 nm the absorption would be 7.1 per μm and the index 3.77; a film's efficiency would be 17.7%.", "The shift exceeds the unshifted direct gap with the coupling, so the strength of the absorption near the edge is uncertain."]}, "run_times": {"this_property": ["r²SCAN single point (12 atoms, 162 k-points): 32 s on 4 vCPUs (Intel Xeon).", "HSE06 single point with band energies (12 atoms, 64 k-points, bands at 2 k-points): 39 s on 16 vCPUs (Intel Xeon).", "r²SCAN+SOC single point with band energies (12 atoms, 60 k-points, with a search for the band edges over many further k-points): 13 s on 16 vCPUs (Intel Xeon).", "r²SCAN+SOC ground state and band symmetries (12 atoms, 144 k-points): 98 s on 16 vCPUs (Intel Xeon).", "r²SCAN+SOC single point with independent-particle optics (12 atoms, 200 k-points, 1,600-point k-mesh for the optics, 208 bands): 13 min on 16 vCPUs (Intel Xeon).", "r²SCAN single point with independent-particle optics (12 atoms, 200 k-points, 1,600-point k-mesh for the optics, 104 bands): 39 s on 16 vCPUs (AMD EPYC).", "r²SCAN single point with independent-particle optics (12 atoms, 120 k-points, 104 bands, k·p interpolation between the k-points): 1.9 min on 4 vCPUs (Intel Xeon).", "Together these used 4.6 vCPU-hours."]}}